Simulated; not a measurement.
{"formula": "Mg2TaMoO6", "space_group": "P2_1/m", "property": "band gap", "method": {"name": "HSE06, without phonons or spin–orbit coupling", "program": "our DFT code", "known_error": "In our one test on a magnet of a 4d or 5d metal HSE06's gap was about 2 eV wider than the measured one, and in 44 magnetic insulators of 3d metals it missed by 0.7 eV on average."}, "notes": ["Whether the gap is direct is judged in the zone of the magnetic cell, which is twice as large as the crystal's primitive cell and folds its bands.", "Excitations within a partly filled d shell can absorb light far below this gap.", "Spin–orbit coupling, which is left out, may change this gap.", "An atomic sphere holds only a third to three quarters of a 4d or 5d ion's spin.", "The remaining notes are on the crystal's structure and ground state.", "In r²SCAN+U, our DFT code puts Mo₂O₃, of which our lists have no measured sample, 0.2 eV per Mo below a mixture of Mo and MoO₂, with the metal at its fitted energy. VASP, whose U acts on other orbitals, puts it 0.1 eV above. So the energy of a reaction in which trivalent Mo changes its valence is unsure by a few tenths of an eV per Mo, which can bear on the energy above the hull.", "The gap in r²SCAN+U may be too narrow, but a U on Mo or W can also open a gap in a crystal that is really a metal.", "r²SCAN+U can choose the wrong magnetic order, or give one to a crystal that really has none."], "caution": "Some of these results are doubtful; see the notes after them.", "values": {"band_gap_eV": 2.51, "gap_type": "indirect", "least_direct_gap_eV": 2.55, "band_gap_with_spin_orbit_eV": null, "sizes_of_the_largest_moments_within_atomic_spheres_μB": {"Mo": 1.67}}, "structure": {"cell": {"a": 5.289, "b": 7.646, "c": 5.395, "beta": 91.21}, "sites": [["Mg", "2e", 0.0102, 0.25, 0.4658], ["Mg", "2e", 0.497, 0.25, 0.9533], ["Ta", "2a", 0, 0, 0], ["Mo", "2d", 0.5, 0, 0.5], ["O", "2e", 0.1278, 0.25, 0.0746], ["O", "2e", 0.3666, 0.25, 0.5942], ["O", "4f", 0.1559, 0.5681, 0.3162], ["O", "4f", 0.3143, 0.5671, 0.8354]], "relaxed_in": "r²SCAN+U (U = 2.7 eV on Mo)", "starting_structure": "a calculated one from the Alexandria database"}, "ground_state": {"method": "r²SCAN+U", "program": "our DFT code", "energy_above_hull_meV_per_atom": 86, "band_gap_eV": 2.43, "band_gap_with_spin_orbit_eV": 2.39, "magnetic_order": "antiferromagnetic"}, "notes_on_the_results": {"notes": ["HSE06 can hold up moments and open a false gap in a compound of a 4d or 5d metal that is really a metal, as many ruthenates and molybdates are.", "HSE06 with spin–orbit coupling isn't set up here for magnets. The change that the coupling makes in r²SCAN+U would leave a gap of 2.47 eV, but what it does to this partly filled shell there needn't hold in HSE06."]}, "run_times": {"this_property": ["Our DFT code, HSE06 single point with band energies (40 atoms, 16 k-points, bands at 5 k-points, spin-polarised): 1.8 min on 16 vCPUs (AMD EPYC).", "Our DFT code, PBEsol+U single point (40 atoms, 6 k-points, spin-polarised): 19 s on 4 vCPUs (AMD EPYC).", "Our DFT code, HSE06 single point (40 atoms, 16 k-points, spin-polarised): 90 s on 16 vCPUs (AMD EPYC).", "Together these used 53 vCPU-minutes."]}}